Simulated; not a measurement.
{"formula": "GeO2", "space_group": "P4_2/mnm", "property": "point defect", "of": {"defect": "C on O's site"}, "method": {"name": "HSE06 supercell at one k-point, with the atoms held where r²SCAN left them after a search in PBEsol, and corrected for its size", "program": "VASP 6.6.1, with our DFT code for the band gap and the permittivities, and pydefect 0.10.1 for the correction", "known_error": "Only two deep acceptors' levels were checked, which were 0.06 and 0.13 eV deeper than measured."}, "notes": ["Charges from 0 to −2 were calculated, in a supercell of 96 atoms whose images lie 10.5 Å apart. There, at one mean-value k-point, away from Γ, VASP relaxed six defect structures with PBEsol, and then, with r²SCAN, the best at each charge that the defect held. A relaxation stops, often at its first step in the second functional, once it is predicted to gain under 4 meV more in the first or 8 meV in the second, and that gain is counted. One that runs out of steps may have up to 50 meV left. The size correction (after Kumagai and Oba) uses a static permittivity of 10.4 to 14.1 by axis.", "Only the nearest neighbours are listed, so longer bonds may be left out.", "The remaining notes are on the crystal's structure and ground state.", "The gap in r²SCAN is typically 20 to 30% too narrow, by our tests."], "caution": "Some of these results are doubtful; see the notes after them.", "structure": {"cell": {"a": 4.411, "c": 2.87}, "sites": [["Ge", "2a", 0, 0, 0], ["O", "4f", 0.306, 0.306, 0]], "relaxed_in": "r²SCAN", "starting_structure": "a calculated one from the Materials Project"}, "values": {"host_band_gap_eV": 3.73, "stable_charges": [0, -1], "further_charges_may_be_stable": true, "transition_levels": [{"charges": "0/-1", "above_valence_band_eV": 2.17, "below_conduction_band_eV": 1.56}]}, "ground_state": {"method": "r²SCAN", "program": "our DFT code", "energy_above_hull_meV_per_atom": 0, "magnetic_order": "none"}, "notes_on_the_results": {"notes": ["VASP then ran HSE06 on two of the defect's structures and on the perfect cell, with the atoms held. Those are the states that were stable in r²SCAN or might become so, and the hybrid hasn't tested any other charge. The valence-band top is the perfect cell's highest level, moved by r²SCAN's step from its k-point to the true top, and the gap of 3.7 eV is HSE06's by our DFT code.", "As the Fermi level rises through the gap, the defect's charge goes from 0 to −1. (0/−1) lies 2.17 eV above the valence-band top and 1.56 eV below the conduction-band bottom. No positive state was found to be stable in the gap.", "Counting from the valence-band top, the study from r²SCAN's energies, in the same gap, has (0/−1) at 2.20 eV.", "At a charge of −1, with one unpaired electron and 76% of the atoms' spin on one C, it has 3 Ge at 1.88 Å, where O had 3 Ge at 1.88 to 1.91 Å. At a charge of 0, it has 3 Ge at 1.93 Å, where O had 3 Ge at 1.88 to 1.91 Å.", "No run was made at a positive charge, since the search stops where PBEsol shows no level of the defect's own for more holes, so such a state isn't ruled out.", "HSE06 often makes so wide a gap too narrow, by a few tenths of an eV or, in the widest, by over 2 eV, so levels may lie further from one edge or both than is given, and one just inside the true gap may be missed.", "The remaining notes are on the crystal's structure and ground state.", "The crystal's relaxation began in space group Pnnm with 6 atoms in the primitive cell, and ended within 0.03 Å of the higher symmetry of space group P4_2/mnm."]}, "run_times": {"this_property": ["Our DFT code, r²SCAN single point (6 atoms, 160 k-points): 4 s on 4 vCPUs (AMD EPYC).", "Our DFT code, HSE06 single point (6 atoms, 200 k-points): 8 s on 16 vCPUs (AMD EPYC).", "Our DFT code, r²SCAN single point with band energies (6 atoms, 490 k-points, bands at 4 k-points): 6 s on 4 vCPUs (AMD EPYC).", "Our DFT code, r²SCAN DFPT Γ-point phonons, permittivity and Born charges with their ground state (6 atoms, 250 k-points, further k-points of its own for the field's response): 23 s on 4 vCPUs (AMD EPYC).", "pydefect, finite-size charge corrections, 6 runs: 2 to 3 s each on 4 vCPUs (AMD EPYC), summing to 15 s.", "Its runs, timed or not, include those on the perfect crystal, and the semilocal search for the defect's structures."]}}